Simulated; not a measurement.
{"formula": "AgCuCdGeSe4", "space_group": "I-4", "property": "point defect", "of": {"defect": "Cd on Ag's site"}, "method": {"name": "HSE06 supercell at one k-point, with the atoms held where r²SCAN+rVV10 left them after a search in PBEsol, and corrected for its size", "program": "VASP 6.6.1, with our DFT code for the band gap and the permittivities, and pydefect 0.10.1 for the correction", "known_error": "This sort of defect wasn't checked systematically, but donors' levels deeper than 0.1 eV were 0.3 eV from measured ones on average, and anion vacancies' 0.5 eV."}, "notes": ["A shallow level's depth isn't the hybrid's own, since the model takes its mass and permittivity from the study in r²SCAN.", "The remaining notes are on the crystal's structure and ground state.", "r²SCAN+rVV10 puts Cu's and Ag's filled d levels too high, so such a compound's gap is typically 0.6 to 1.1 eV too narrow, and can close."], "caution": "Some of these results are doubtful; see the notes after them.", "values": {"host_band_gap_eV": 0.81, "stable_charges": [1, 0], "transition_levels": [{"charges": "+1/0", "above_valence_band_eV": 0.81, "below_conduction_band_eV": 0.0, "kind": "shallow donor"}]}, "structure": {"cell": {"a": 5.863, "c": 11.303}, "sites": [["Ag", "2a", 0, 0, 0], ["Cu", "2b", 0, 0, 0.5], ["Cd", "2c", 0, 0.5, 0.25], ["Ge", "2d", 0, 0.5, 0.75], ["Se", "8g", 0.2134, 0.2544, 0.6222]], "relaxed_in": "r²SCAN+rVV10", "starting_structure": "a calculated one from the Open Quantum Materials Database"}, "ground_state": {"method": "r²SCAN+rVV10", "program": "our DFT code", "energy_above_hull_meV_per_atom": 13, "magnetic_order": "none"}, "notes_on_the_results": {"notes": ["Charges from +1 to −1 were calculated, in a supercell of 48 atoms whose images lie 10.9 Å apart. There, at one mean-value k-point, away from Γ, VASP relaxed ten defect structures with PBEsol, and then, with r²SCAN+rVV10, the best at each charge that the defect held. A relaxation stops, often at its first step in the second functional, once it is predicted to gain under 4 meV more in the first or 8 meV in the second, and that gain is counted. One that runs out of steps may have up to 50 meV left. The size correction (after Kumagai and Oba) uses a static permittivity of 11.8 to 12.9 by axis, from our DFT code's perturbation theory with r²SCAN. That functional gives this crystal a direct gap of only 0.16 eV, so the permittivity is a rough one, from a coarse k-mesh that avoids the points of high symmetry.", "VASP then ran HSE06 on two of the defect's structures and on the perfect cell, with the atoms held. Those are the states that were stable in r²SCAN or might become so, and the hybrid hasn't tested any other charge. The valence-band top is the perfect cell's highest level, moved by r²SCAN's step from its k-point to the true top, and the gap of 0.8 eV is HSE06's by our DFT code.", "As the Fermi level rises through the gap, the defect's charge goes from +1 to 0. (+1/0) is shallow: no deeper state of its electron was found, and a hydrogen-like model with a calculated band mass of 0.081 free-electron masses binds it by under 0.01 eV. No negative state was found to be stable in the gap.", "Counting from the valence-band top, the study from r²SCAN+rVV10's energies, in the same gap, has (+1/0) shallow, under 0.01 eV from the conduction-band bottom by a hydrogen-like model.", "At a charge of +1, it has 4 Se at 2.66 Å, where Ag had 4 Se at 2.61 Å.", "At a charge of −1 the extra electrons spread widely from each of the search's usual starting structures that settled in PBEsol, whose conduction band lies too low. So four distorted starting structures were relaxed again at a k-point where that band lies 0.27 eV higher. None gave a settled structure with those electrons localised in the gap. A DX centre isn't ruled out.", "With so narrow a gap in r²SCAN the bands are far from parabolic, so the band mass is rough, and so is a shallow level's depth. Only the nearest neighbours are listed, so longer bonds may be left out."]}, "run_times": {"this_property": ["Our DFT code, r²SCAN single point, 2 runs (8 atoms): 11 s (4×4×4 k-mesh) and 22 s (200 k-points) on 4 vCPUs (AMD EPYC).", "Our DFT code, r²SCAN single point with band energies, 3 runs (8 atoms): from 16 s (128 k-points, bands at 3 k-points) to 35 s (128 k-points, bands at 97 k-points) on 4 vCPUs (AMD EPYC), summing to 67 s.", "Our DFT code, HSE06 single point with band energies, 2 runs (8 atoms, 75 k-points): 71 s (bands at 3 k-points) and 2.5 min (bands at 1 k-point) on 16 vCPUs.", "Our DFT code, HSE06 single point (8 atoms, 75 k-points): 42 s on 16 vCPUs (AMD EPYC).", "Our DFT code, r²SCAN DFPT permittivity and Born charges with their ground state (8 atoms, 4×4×4 k-mesh): 3.6 min on 16 vCPUs (AMD EPYC).", "Our DFT code, r²SCAN DFPT Γ-point phonons with their ground state (8 atoms, 4×4×4 k-mesh): 11 min on 16 vCPUs (AMD EPYC).", "pydefect, finite-size charge corrections, 12 runs: 2 to 4 s each on 4 vCPUs, summing to 29 s.", "Its runs, timed or not, include those on the perfect crystal, and the semilocal search for the defect's structures."]}}